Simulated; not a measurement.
{"formula": "Mn2O3", "space_group": "Pbca", "property": "band gap", "method": {"name": "HSE06, without phonons or spin–orbit coupling", "program": "dft", "known_error": "In our tests on 44 magnetic insulators of 3d metals, HSE06 missed the measured gap, mostly an edge of absorption, by 0.7 eV on average, and was usually too wide."}, "notes": ["HSE06 can hold up moments and open a false gap in a compound that is really a metal, as many with one d electron or a mixed valence are.", "The remaining notes are on the crystal's structure and ground state.", "r²SCAN+U can choose the wrong magnetic order, or give one to a crystal that really has none."], "values": {"band_gap_eV": 1.55, "gap_type": "direct", "valence_top_at": "Γ", "conduction_bottom_at": "Γ", "least_direct_gap_eV": 1.55, "sizes_of_the_largest_moments_within_atomic_spheres_μB": {"Mn": 3.4}}, "measured": ["Measured on Mn2O3 (ζ, perovskite, P-1): band gap 0.45 eV (direct).", "Measured: ordered moment 4.2 μB (for Mn, 2 K, neutron powder diffraction).", "Measured: ordered moment 3.5 μB (for Mn, 2 K, neutron powder diffraction)."], "structure": {"cell": {"a": 9.476, "b": 9.482, "c": 9.443}, "sites": [["Mn", "4a", 0, 0, 0], ["Mn", "4b", 0, 0, 0.5], ["Mn", "8c", 0.0091, 0.2472, 0.2157], ["Mn", "8c", 0.2133, 0.0012, 0.7546], ["Mn", "8c", 0.243, 0.7145, 0.0075], ["O", "8c", 0.0781, 0.6261, 0.1491], ["O", "8c", 0.0859, 0.1281, 0.8592], ["O", "8c", 0.1207, 0.646, 0.4204], ["O", "8c", 0.1373, 0.1482, 0.5911], ["O", "8c", 0.1424, 0.5823, 0.8782], ["O", "8c", 0.1533, 0.0866, 0.1367]], "relaxed_in": "r²SCAN+U (U = 1.7 eV on Mn)", "starting_structure": "a measured one from the Crystallography Open Database"}, "ground_state": {"method": "r²SCAN+U", "program": "dft", "energy_above_hull_meV_per_atom": 0, "band_gap_eV": 0.11, "magnetic_order": "ferromagnetic"}, "notes_on_the_results": {"notes": ["Both edges belong to the majority spin.", "The remaining notes are on the crystal's structure and ground state.", "The gap depends on the magnetic order: on the k-points of the final runs in r²SCAN+U, an order with opposed spins at +9.7 meV per Mn has a gap about 0.4 eV wider than the given order's."]}, "run_times": {"this_property": ["HSE06 single point (80 atoms, 4 k-points, spin-polarised): 75 s on 32 vCPUs (AMD EPYC).", "HSE06 single point with band energies (80 atoms, 4 k-points, bands at 5 k-points, spin-polarised): 3.0 min on 32 vCPUs (Intel Xeon).", "Together these used 2.2 vCPU-hours."]}}